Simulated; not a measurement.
{"series": "Hyperfine couplings: single H atoms in oxygen vacancies in amorphous In–Ga–Zn oxide (In:Ga:Zn = 1:1:4)", "what_changes": "the site", "about": "These values are gathered from the members' own records, and the series may have further members that aren't given here. A pair of members is compared in the methods that have both. The methods disagree on it if two put it in opposite orders, each by more than any stated margin, and it's otherwise too close to tell if one is within that margin. Signs are counted likewise. A percentage is null where the mean size is within the margin. Agreement between methods doesn't show that they're right.", "quantities": [{"quantity": "the standard deviation of the whole ESR pattern at charge 0 (with one electron trapped on metals), in mT", "methods_and_checks": ["Plane-wave PAW DFT in VASP 6.6.1, with the potentials In_d, Ga_d_GW, Zn, O and H, at 450 eV, in a periodic amorphous cell of about 72 metal atoms, made self-consistent at the one k-point (¼, ¼, ¼). Each run begins with a rough one in PBEsol, which in a charged cell gives a BRMIX warning, as it starts from neutral atoms. Every run is a single point at a structure that r²SCAN relaxed in our DFT code, in a cell that a learned potential had quenched. A defect's structure is a minimum from a search about one site. It needn't be the lowest there, nor its charge the stable one. The cell has one defect for about 100 O, and a uniform background cancels any charge. Its O are matched to the perfect film's by the least movement, which also names any vacant site, and a distance from the defect is from the nearest of that site and its H. r²SCAN and LAK are meta-GGAs, and HSE06 is a screened hybrid. A hyperfine coupling, as ESR or ENDOR sees it, is between the cell's one unpaired electron and a nucleus, with the atoms at rest, scalar relativity and no spin–orbit coupling. It has an isotropic (Fermi contact) part and a dipolar one, and its principal values include both. The core's polarisation is included for O, and left out for the metals. The nuclear g-factors are 5.586 for ¹H, −0.758 for ¹⁷O, 1.231 for ¹¹⁵In, 1.344 for ⁶⁹Ga and 0.350 for ⁶⁷Zn, from PySCF's table. An atom's spin is that within its own sphere, so the atoms' spins add up to less than one, and H's small sphere holds only about 37% of a neutral H atom's. The spread is the share of the atoms over which the spin lies, by the participation ratio of their spins' sizes. The pattern's standard deviation is that in field of all the ESR lines together, resolved splittings included, from the couplings of all the cell's In, Ga and H, taken as those isotopes, over all directions, at a g of 2 and in a much greater field. It isn't one line's width, and where one nucleus gives most of it, ESR may see separate lines. In, Ga and Zn count as bonded to O within 2.65, 2.35 and 2.5 Å, and to H within 2.45, 2.2 and 2.25, and H to O within 1.3. Such a form is almost never the stable one, and many sites have none. Of about 2,100, 99% lay over the mean of the two neighbouring charges in HSE06, and a neutral H atom by 1.7 to 3.2 eV. In eight small radicals in r²SCAN, each element's largest principal values were on average within 3% of those of PySCF with all electrons. In another, whose spin lies in a p orbital of O, r²SCAN's isotropic part there was 50% too large, and HSE06's 4%. At a Zn with spin in its d shell, the core's term that is left out can exceed the isotropic coupling. In six defects' cells in r²SCAN, four k-points moved the largest isotropic coupling by at most 3%, though in three the gap closed, so a larger cell, which wasn't tried, might not hold the electron so. LAK's and HSE06's values are at r²SCAN's structure, and would differ at their own. No second code has repeated a film. Against the largest principal values at ten nuclei, of interstitial Zn in ZnSe, H in CaF₂, muonium in MgO and the radicals ZnH, GaO and InO, HSE06's median miss was 5%, with eight within 30%, which passes our bars of 15% and three quarters. r²SCAN's was 5%, and LAK's 6%. But the only Ga and In among them, in GaO and InO, were 46 and 68% too small in HSE06, 30 and 44% in r²SCAN, and 10 and 12% in LAK. We found no measured coupling of a vacancy, or in a film."], "members": [{"member": "cell 2, site 110", "note": "Its form is shallow in r²SCAN, and may ionise in a larger cell.", "r²SCAN": 8.3, "LAK": 5.4, "HSE06": 5.7}, {"member": "cell 4, site 118", "note": "Its form is shallow in r²SCAN, and may ionise in a larger cell."}, {"member": "cell 4, site 130", "note": "Its form is a separate and much higher structure."}, {"member": "cell 5, site 107", "note": "Its form is a separate and much higher structure.", "r²SCAN": 69.3, "LAK": 72.4, "HSE06": 72.1}, {"member": "cell 5, site 97", "note": "Its form lies over another that a wider search found at its site.", "r²SCAN": 77.0, "LAK": 80.6, "HSE06": 79.1}, {"member": "cell 5, site 97, from a later search", "note": "Its form is shallow in r²SCAN, and may ionise in a larger cell.", "r²SCAN": 109.3, "LAK": 118.2, "HSE06": 113.9}, {"member": "cell 5, site 98", "note": "Its form is shallow in r²SCAN, and may ionise in a larger cell.", "r²SCAN": 14.7, "LAK": 11.3, "HSE06": 15.1}, {"member": "cell 6, site 108"}, {"member": "cell 6, site 118", "note": "Its form is shallow in r²SCAN, and may ionise in a larger cell.", "r²SCAN": 261.9, "LAK": 264.7, "HSE06": 280.6}, {"member": "cell 6, site 94", "note": "Its form lies over another that a wider search found at its site."}, {"member": "cell 6, site 94, from a later search", "note": "Its form is shallow in r²SCAN, and may ionise in a larger cell.", "r²SCAN": 58.1, "LAK": 60.8, "HSE06": 61.7}]}, {"quantity": "¹H's isotropic coupling at an H that isn't a hydroxyl's at charge 0 (with one electron trapped on metals), in MHz", "methods_and_checks": ["Plane-wave PAW DFT in VASP 6.6.1, with the potentials In_d, Ga_d_GW, Zn, O and H, at 450 eV, in a periodic amorphous cell of about 72 metal atoms, made self-consistent at the one k-point (¼, ¼, ¼). Each run begins with a rough one in PBEsol, which in a charged cell gives a BRMIX warning, as it starts from neutral atoms. Every run is a single point at a structure that r²SCAN relaxed in our DFT code, in a cell that a learned potential had quenched. A defect's structure is a minimum from a search about one site. It needn't be the lowest there, nor its charge the stable one. The cell has one defect for about 100 O, and a uniform background cancels any charge. Its O are matched to the perfect film's by the least movement, which also names any vacant site, and a distance from the defect is from the nearest of that site and its H. r²SCAN and LAK are meta-GGAs, and HSE06 is a screened hybrid. A hyperfine coupling, as ESR or ENDOR sees it, is between the cell's one unpaired electron and a nucleus, with the atoms at rest, scalar relativity and no spin–orbit coupling. It has an isotropic (Fermi contact) part and a dipolar one, and its principal values include both. The core's polarisation is included for O, and left out for the metals. The nuclear g-factors are 5.586 for ¹H, −0.758 for ¹⁷O, 1.231 for ¹¹⁵In, 1.344 for ⁶⁹Ga and 0.350 for ⁶⁷Zn, from PySCF's table. An atom's spin is that within its own sphere, so the atoms' spins add up to less than one, and H's small sphere holds only about 37% of a neutral H atom's. The spread is the share of the atoms over which the spin lies, by the participation ratio of their spins' sizes. The pattern's standard deviation is that in field of all the ESR lines together, resolved splittings included, from the couplings of all the cell's In, Ga and H, taken as those isotopes, over all directions, at a g of 2 and in a much greater field. It isn't one line's width, and where one nucleus gives most of it, ESR may see separate lines. In, Ga and Zn count as bonded to O within 2.65, 2.35 and 2.5 Å, and to H within 2.45, 2.2 and 2.25, and H to O within 1.3. Such a form is almost never the stable one, and many sites have none. Of about 2,100, 99% lay over the mean of the two neighbouring charges in HSE06, and a neutral H atom by 1.7 to 3.2 eV. In eight small radicals in r²SCAN, each element's largest principal values were on average within 3% of those of PySCF with all electrons. In another, whose spin lies in a p orbital of O, r²SCAN's isotropic part there was 50% too large, and HSE06's 4%. At a Zn with spin in its d shell, the core's term that is left out can exceed the isotropic coupling. In six defects' cells in r²SCAN, four k-points moved the largest isotropic coupling by at most 3%, though in three the gap closed, so a larger cell, which wasn't tried, might not hold the electron so. LAK's and HSE06's values are at r²SCAN's structure, and would differ at their own. No second code has repeated a film. Against the largest principal values at ten nuclei, of interstitial Zn in ZnSe, H in CaF₂, muonium in MgO and the radicals ZnH, GaO and InO, HSE06's median miss was 5%, with eight within 30%, which passes our bars of 15% and three quarters. r²SCAN's was 5%, and LAK's 6%. But the only Ga and In among them, in GaO and InO, were 46 and 68% too small in HSE06, 30 and 44% in r²SCAN, and 10 and 12% in LAK. We found no measured coupling of a vacancy, or in a film."], "members": [{"note": "Its form is shallow in r²SCAN, and may ionise in a larger cell.", "r²SCAN": 22.0, "LAK": 22.0, "HSE06": 17.0}, {"note": "Its form is shallow in r²SCAN, and may ionise in a larger cell."}, {"note": "Its form is a separate and much higher structure."}, {"note": "Its form is a separate and much higher structure.", "r²SCAN": 41.0, "LAK": 40.0, "HSE06": 35.0}, {"note": "Its form lies over another that a wider search found at its site.", "r²SCAN": 82.0, "LAK": 80.0, "HSE06": 71.0}, {"note": "Its form is shallow in r²SCAN, and may ionise in a larger cell.", "r²SCAN": 150.0, "LAK": 141.0, "HSE06": 136.0}, {"note": "Its form is shallow in r²SCAN, and may ionise in a larger cell.", "r²SCAN": 146.0, "LAK": 135.0, "HSE06": 134.0}, {"note": "Its form is shallow in r²SCAN, and may ionise in a larger cell.", "r²SCAN": 6.0, "LAK": 5.0, "HSE06": 5.0}, {"note": "Its form lies over another that a wider search found at its site."}, {"note": "Its form is shallow in r²SCAN, and may ionise in a larger cell.", "LAK": 8.0, "HSE06": 7.0}]}, {"quantity": "⁶⁷Zn's isotropic coupling at the metal with the most spin at charge 0 (with one electron trapped on metals), in MHz", "methods_and_checks": ["Plane-wave PAW DFT in VASP 6.6.1, with the potentials In_d, Ga_d_GW, Zn, O and H, at 450 eV, in a periodic amorphous cell of about 72 metal atoms, made self-consistent at the one k-point (¼, ¼, ¼). Each run begins with a rough one in PBEsol, which in a charged cell gives a BRMIX warning, as it starts from neutral atoms. Every run is a single point at a structure that r²SCAN relaxed in our DFT code, in a cell that a learned potential had quenched. A defect's structure is a minimum from a search about one site. It needn't be the lowest there, nor its charge the stable one. The cell has one defect for about 100 O, and a uniform background cancels any charge. Its O are matched to the perfect film's by the least movement, which also names any vacant site, and a distance from the defect is from the nearest of that site and its H. r²SCAN and LAK are meta-GGAs, and HSE06 is a screened hybrid. A hyperfine coupling, as ESR or ENDOR sees it, is between the cell's one unpaired electron and a nucleus, with the atoms at rest, scalar relativity and no spin–orbit coupling. It has an isotropic (Fermi contact) part and a dipolar one, and its principal values include both. The core's polarisation is included for O, and left out for the metals. The nuclear g-factors are 5.586 for ¹H, −0.758 for ¹⁷O, 1.231 for ¹¹⁵In, 1.344 for ⁶⁹Ga and 0.350 for ⁶⁷Zn, from PySCF's table. An atom's spin is that within its own sphere, so the atoms' spins add up to less than one, and H's small sphere holds only about 37% of a neutral H atom's. The spread is the share of the atoms over which the spin lies, by the participation ratio of their spins' sizes. The pattern's standard deviation is that in field of all the ESR lines together, resolved splittings included, from the couplings of all the cell's In, Ga and H, taken as those isotopes, over all directions, at a g of 2 and in a much greater field. It isn't one line's width, and where one nucleus gives most of it, ESR may see separate lines. In, Ga and Zn count as bonded to O within 2.65, 2.35 and 2.5 Å, and to H within 2.45, 2.2 and 2.25, and H to O within 1.3. Such a form is almost never the stable one, and many sites have none. Of about 2,100, 99% lay over the mean of the two neighbouring charges in HSE06, and a neutral H atom by 1.7 to 3.2 eV. In eight small radicals in r²SCAN, each element's largest principal values were on average within 3% of those of PySCF with all electrons. In another, whose spin lies in a p orbital of O, r²SCAN's isotropic part there was 50% too large, and HSE06's 4%. At a Zn with spin in its d shell, the core's term that is left out can exceed the isotropic coupling. In six defects' cells in r²SCAN, four k-points moved the largest isotropic coupling by at most 3%, though in three the gap closed, so a larger cell, which wasn't tried, might not hold the electron so. LAK's and HSE06's values are at r²SCAN's structure, and would differ at their own. No second code has repeated a film. Against the largest principal values at ten nuclei, of interstitial Zn in ZnSe, H in CaF₂, muonium in MgO and the radicals ZnH, GaO and InO, HSE06's median miss was 5%, with eight within 30%, which passes our bars of 15% and three quarters. r²SCAN's was 5%, and LAK's 6%. But the only Ga and In among them, in GaO and InO, were 46 and 68% too small in HSE06, 30 and 44% in r²SCAN, and 10 and 12% in LAK. We found no measured coupling of a vacancy, or in a film."], "members": [{"member": "cell 2, site 110, Zn 58 (3 O)", "note": "Its form is shallow in r²SCAN, and may ionise in a larger cell.", "r²SCAN": 564.0, "LAK": 585.0, "HSE06": 585.0}, {"member": "cell 5, site 98, Zn 30 (3 O)", "note": "Its form is shallow in r²SCAN, and may ionise in a larger cell.", "r²SCAN": 210.0, "LAK": 213.0, "HSE06": 220.0}], "agreement": {"all methods": {"on_each_member's_sign": {"agree": 2, "disagree": 0}, "on_each_pair's_order": {"agree": 1, "disagree": 0}}, "LAK against r²SCAN": {"on_each_member's_sign": {"agree": 2, "disagree": 0}, "on_each_pair's_order": {"agree": 1, "disagree": 0}, "mean_difference": 12.0, "mean_absolute_difference_as_percent_of_the_mean_size": 3.1, "mean_absolute_difference_in_changes_between_members_as_percent_of_their_mean_size": 5.1}, "HSE06 against r²SCAN": {"on_each_member's_sign": {"agree": 2, "disagree": 0}, "on_each_pair's_order": {"agree": 1, "disagree": 0}, "mean_difference": 15.5, "mean_absolute_difference_as_percent_of_the_mean_size": 4.0, "mean_absolute_difference_in_changes_between_members_as_percent_of_their_mean_size": 3.1}}}, {"quantity": "¹¹⁵In's isotropic coupling at the metal with the most spin at charge 0 (with one electron trapped on metals), in MHz", "methods_and_checks": ["Plane-wave PAW DFT in VASP 6.6.1, with the potentials In_d, Ga_d_GW, Zn, O and H, at 450 eV, in a periodic amorphous cell of about 72 metal atoms, made self-consistent at the one k-point (¼, ¼, ¼). Each run begins with a rough one in PBEsol, which in a charged cell gives a BRMIX warning, as it starts from neutral atoms. Every run is a single point at a structure that r²SCAN relaxed in our DFT code, in a cell that a learned potential had quenched. A defect's structure is a minimum from a search about one site. It needn't be the lowest there, nor its charge the stable one. The cell has one defect for about 100 O, and a uniform background cancels any charge. Its O are matched to the perfect film's by the least movement, which also names any vacant site, and a distance from the defect is from the nearest of that site and its H. r²SCAN and LAK are meta-GGAs, and HSE06 is a screened hybrid. A hyperfine coupling, as ESR or ENDOR sees it, is between the cell's one unpaired electron and a nucleus, with the atoms at rest, scalar relativity and no spin–orbit coupling. It has an isotropic (Fermi contact) part and a dipolar one, and its principal values include both. The core's polarisation is included for O, and left out for the metals. The nuclear g-factors are 5.586 for ¹H, −0.758 for ¹⁷O, 1.231 for ¹¹⁵In, 1.344 for ⁶⁹Ga and 0.350 for ⁶⁷Zn, from PySCF's table. An atom's spin is that within its own sphere, so the atoms' spins add up to less than one, and H's small sphere holds only about 37% of a neutral H atom's. The spread is the share of the atoms over which the spin lies, by the participation ratio of their spins' sizes. The pattern's standard deviation is that in field of all the ESR lines together, resolved splittings included, from the couplings of all the cell's In, Ga and H, taken as those isotopes, over all directions, at a g of 2 and in a much greater field. It isn't one line's width, and where one nucleus gives most of it, ESR may see separate lines. In, Ga and Zn count as bonded to O within 2.65, 2.35 and 2.5 Å, and to H within 2.45, 2.2 and 2.25, and H to O within 1.3. Such a form is almost never the stable one, and many sites have none. Of about 2,100, 99% lay over the mean of the two neighbouring charges in HSE06, and a neutral H atom by 1.7 to 3.2 eV. In eight small radicals in r²SCAN, each element's largest principal values were on average within 3% of those of PySCF with all electrons. In another, whose spin lies in a p orbital of O, r²SCAN's isotropic part there was 50% too large, and HSE06's 4%. At a Zn with spin in its d shell, the core's term that is left out can exceed the isotropic coupling. In six defects' cells in r²SCAN, four k-points moved the largest isotropic coupling by at most 3%, though in three the gap closed, so a larger cell, which wasn't tried, might not hold the electron so. LAK's and HSE06's values are at r²SCAN's structure, and would differ at their own. No second code has repeated a film. Against the largest principal values at ten nuclei, of interstitial Zn in ZnSe, H in CaF₂, muonium in MgO and the radicals ZnH, GaO and InO, HSE06's median miss was 5%, with eight within 30%, which passes our bars of 15% and three quarters. r²SCAN's was 5%, and LAK's 6%. But the only Ga and In among them, in GaO and InO, were 46 and 68% too small in HSE06, 30 and 44% in r²SCAN, and 10 and 12% in LAK. We found no measured coupling of a vacancy, or in a film."], "members": [{"note": "Its form is shallow in r²SCAN, and may ionise in a larger cell."}, {"note": "Its form is a separate and much higher structure."}, {"note": "Its form is shallow in r²SCAN, and may ionise in a larger cell.", "r²SCAN": 2350.0, "LAK": 2395.0, "HSE06": 2503.0}]}, {"quantity": "⁶⁹Ga's isotropic coupling at the metal with the most spin at charge 0 (with one electron trapped on metals), in MHz", "methods_and_checks": ["Plane-wave PAW DFT in VASP 6.6.1, with the potentials In_d, Ga_d_GW, Zn, O and H, at 450 eV, in a periodic amorphous cell of about 72 metal atoms, made self-consistent at the one k-point (¼, ¼, ¼). Each run begins with a rough one in PBEsol, which in a charged cell gives a BRMIX warning, as it starts from neutral atoms. Every run is a single point at a structure that r²SCAN relaxed in our DFT code, in a cell that a learned potential had quenched. A defect's structure is a minimum from a search about one site. It needn't be the lowest there, nor its charge the stable one. The cell has one defect for about 100 O, and a uniform background cancels any charge. Its O are matched to the perfect film's by the least movement, which also names any vacant site, and a distance from the defect is from the nearest of that site and its H. r²SCAN and LAK are meta-GGAs, and HSE06 is a screened hybrid. A hyperfine coupling, as ESR or ENDOR sees it, is between the cell's one unpaired electron and a nucleus, with the atoms at rest, scalar relativity and no spin–orbit coupling. It has an isotropic (Fermi contact) part and a dipolar one, and its principal values include both. The core's polarisation is included for O, and left out for the metals. The nuclear g-factors are 5.586 for ¹H, −0.758 for ¹⁷O, 1.231 for ¹¹⁵In, 1.344 for ⁶⁹Ga and 0.350 for ⁶⁷Zn, from PySCF's table. An atom's spin is that within its own sphere, so the atoms' spins add up to less than one, and H's small sphere holds only about 37% of a neutral H atom's. The spread is the share of the atoms over which the spin lies, by the participation ratio of their spins' sizes. The pattern's standard deviation is that in field of all the ESR lines together, resolved splittings included, from the couplings of all the cell's In, Ga and H, taken as those isotopes, over all directions, at a g of 2 and in a much greater field. It isn't one line's width, and where one nucleus gives most of it, ESR may see separate lines. In, Ga and Zn count as bonded to O within 2.65, 2.35 and 2.5 Å, and to H within 2.45, 2.2 and 2.25, and H to O within 1.3. Such a form is almost never the stable one, and many sites have none. Of about 2,100, 99% lay over the mean of the two neighbouring charges in HSE06, and a neutral H atom by 1.7 to 3.2 eV. In eight small radicals in r²SCAN, each element's largest principal values were on average within 3% of those of PySCF with all electrons. In another, whose spin lies in a p orbital of O, r²SCAN's isotropic part there was 50% too large, and HSE06's 4%. At a Zn with spin in its d shell, the core's term that is left out can exceed the isotropic coupling. In six defects' cells in r²SCAN, four k-points moved the largest isotropic coupling by at most 3%, though in three the gap closed, so a larger cell, which wasn't tried, might not hold the electron so. LAK's and HSE06's values are at r²SCAN's structure, and would differ at their own. No second code has repeated a film. Against the largest principal values at ten nuclei, of interstitial Zn in ZnSe, H in CaF₂, muonium in MgO and the radicals ZnH, GaO and InO, HSE06's median miss was 5%, with eight within 30%, which passes our bars of 15% and three quarters. r²SCAN's was 5%, and LAK's 6%. But the only Ga and In among them, in GaO and InO, were 46 and 68% too small in HSE06, 30 and 44% in r²SCAN, and 10 and 12% in LAK. We found no measured coupling of a vacancy, or in a film."], "members": [{"member": "cell 5, site 107, Ga 15 (3 O)", "note": "Its form is a separate and much higher structure.", "r²SCAN": 1721.0, "LAK": 1797.0, "HSE06": 1793.0}, {"member": "cell 5, site 97, Ga 17 (3 O)", "note": "Its form lies over another that a wider search found at its site.", "r²SCAN": 1911.0, "LAK": 2006.0, "HSE06": 1967.0}, {"member": "cell 5, site 97, from a later search, Ga 17 (3 O)", "note": "Its form is shallow in r²SCAN, and may ionise in a larger cell.", "r²SCAN": 2702.0, "LAK": 2938.0, "HSE06": 2829.0}, {"member": "cell 6, site 94, Ga 19 (3 O)", "note": "Its form lies over another that a wider search found at its site."}, {"member": "cell 6, site 94, from a later search, Ga 19 (3 O)", "note": "Its form is shallow in r²SCAN, and may ionise in a larger cell.", "r²SCAN": 1424.0, "LAK": 1503.0, "HSE06": 1528.0}]}]}